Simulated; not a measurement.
{"formula": "BaCu2GeS4", "space_group": "P3_121", "property": "relaxed structure and ground state", "method": {"name": "optB88-vdW", "program": "VASP 6.6.1", "in_general": "The crystal is relaxed with density functional theory in VASP, a plane-wave PAW code, using optB88-vdW, a nonlocal van der Waals functional, with spin. DFT starts from a learned potential's guess (PET-MAD or PET-OMat) where that lies near the starting structure, and from the starting structure too where the guess goes far. A few collinear magnetic orders are tried wherever a moment survives, and the relaxation keeps the starting symmetry unless such an order lowers it. All this is at 0 K, for perfectly ordered crystals, without zero-point energy, spin–orbit coupling or a Hubbard U. VASP gives the energies, forces and stresses, and our own optimiser moves the atoms and the cell, with the stress corrected for the finite cutoff."}, "structure": {"cell": {"a": 6.263, "c": 15.557}, "sites": [["Ba", "3a", 0.4342, 0, "1/3"], ["Cu", "6c", 0.0706, 0.4164, 0.4225], ["Ge", "3b", 0.2887, 0, "5/6"], ["S", "6c", 0.0431, 0.5305, 0.052], ["S", "6c", 0.0965, 0.7625, 0.4977]], "relaxed_in": "optB88-vdW", "starting_structure": "a measured one from the Crystallography Open Database", "before_relaxation": {"space_group": "P3_1", "cell": {"a": 6.215, "c": 15.534}, "sites": [["Ba", "3a", 0, 0.4363, 0], ["Cu", "3a", 0.0746, 0.4109, 0.7561], ["Cu", "3a", 0.4083, 0.075, 0.9097], ["Ge", "3a", 0, 0.286, 0.4991], ["S", "3a", 0.0379, 0.5199, 0.3892], ["S", "3a", 0.0931, 0.7626, 0.8316], ["S", "3a", 0.3298, 0.2375, 0.5051], ["S", "3a", 0.5166, 0.037, 0.2816]]}}, "values": {"volume_Å3_per_atom": 22.02, "density_g_per_cm3": 4.39, "formation_energy_eV_per_atom": -0.911, "band_gap_eV": 0.93, "least_direct_gap_eV": 0.94, "magnetic_order": "none"}, "measured": ["Measured at an unlisted temperature, in space group P3_1: a = 6.215 Å and c = 15.534 Å (Zeitschrift für Naturforschung B 34, 386, 1979; COD 7221250). The relaxed volume is 1.7% larger. The relaxed crystal is more symmetric than the measured one: its cell's shape differs by strains of up to 0.4%, and its atoms are displaced by up to 0.07 Å."], "notes_on_the_results": {"notes": ["Relaxed BaCu₂GeS₄: space group P3_121, 24 atoms in the primitive cell, 22.02 Å³ per atom, 4.39 g/cm³", "The crystal began in space group P3_1 with 24 atoms in the primitive cell, and ended within 0.03 Å of this higher symmetry.", "Neighbours: Ba has 8 S at 3.17 to 3.27 Å. Cu has 4 S (2 at 2.33, 1 at 2.40 and 1 at 2.42 Å) [CuS₄, with angles of 96 to 132°]. Ge has 4 S at 2.27 Å [GeS₄ tetrahedron, angles 105 to 116°]. S1 has 1 Ge at 2.27 Å, 2 Cu at 2.33 and 2.42 Å and 2 Ba at 3.21 and 3.27 Å. S2 has 1 Ge at 2.27 Å, 2 Cu at 2.33 and 2.40 Å and 2 Ba at 3.17 and 3.20 Å. The shortest Ba–Cu distance is 3.49 Å and Cu–Ge 3.68 Å.", "DFT ends in this structure both from the starting structure and from a learned potential's guess.", "Formation energy: −0.911 eV per atom, from bcc Ba (space group Im-3m), fcc Cu (space group Fm-3m), Ge (space group Fd-3m) and orthorhombic S₈ (space group Fddd).", "Magnetism: no moments survive from a start with parallel spins.", "Band gap (optB88-vdW): 0.93 eV, indirect, from a point near k = (0, 0, 0.17) to Γ. At their nearest, the two edges' k-points lie 0.07 Å⁻¹ apart. The least direct gap is 0.94 eV, at Γ. Here k is in the reciprocal axes of the conventional cell."], "on_the_method": {"caveats": ["It was published in P3₁, but has P3₁21 within 0.1 Å."]}}, "run_times": {"this_calculation": ["The learned potential PET-MAD, first guess at the structure, which DFT may not use (24 atoms): 11 s on 4 vCPUs (Intel Xeon).", "VASP, optB88-vdW single point, 4 runs (24 atoms): from 76 s (9 k-points, spin-polarised, light settings) to 3.9 min (72 k-points) on 32 vCPUs (AMD EPYC), summing to 9.2 min.", "The learned potential PET-OMat, finite-difference Hessian to precondition DFT's relaxation, 4 runs (24 atoms): 9 to 16 s each on 4 vCPUs (AMD EPYC), summing to 54 s.", "VASP, optB88-vdW relaxation, 4 runs (24 atoms): from 2.9 min (9 k-points, 3 steps) to 13 min (50 k-points, 5 steps) on 32 vCPUs (AMD EPYC), summing to 30 min.", "VASP, optB88-vdW single point with band energies (24 atoms, 50 k-points, bands at 80 k-points): 8.2 min on 32 vCPUs (AMD EPYC).", "Together these used 25 vCPU-hours."]}}